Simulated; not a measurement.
{"formula": "ZnIn2TiO6", "space_group": "R3", "property": "band gap", "method": {"name": "HSE06, without phonons or spin–orbit coupling, but for the values that name the coupling", "program": "dft", "known_error": "In our tests on 25 oxides of early transition metals to which it gave 2 to 4 eV, HSE06 missed the measured gap, mostly an edge of absorption, by 0.4 eV on average, and was usually too wide."}, "notes": ["HSE06's band edges were sought on its k-mesh, at points where the ground state's bands lie at or near their edges, and where its own levels pointed to a narrower gap. So a place that symmetry doesn't fix is usually taken from those bands, and is only rough.", "Coordinates of k are in the reciprocal axes of the conventional cell."], "caution": "The crystal's structure or ground state is in some doubt; see the notes after the results.", "structure": {"cell": {"a": 5.313, "c": 14.198}, "sites": [["Zn", "3a", 0, 0, 0], ["In", "3a", 0, 0, 0.2727], ["In", "3a", 0, 0, 0.7727], ["Ti", "3a", 0, 0, 0.4857], ["O", "9b", 0, 0.3687, 0.2114], ["O", "9b", 0.0511, 0.6822, 0.0506]], "relaxed_in": "r²SCAN", "starting_structure": "a calculated one from the Alexandria database"}, "values": {"band_gap_eV": 4.0, "gap_type": "indirect", "valence_top_at": "near k = (0, 0, 1.07)", "conduction_bottom_at": "Γ", "least_direct_gap_eV": 4.2, "least_direct_gap_at": "Γ", "band_gap_with_spin_orbit_eV": 4.0}, "ground_state": {"method": "r²SCAN", "program": "dft", "energy_above_hull_meV_per_atom": 49, "band_gap_eV": 2.92, "magnetic_order": "none"}, "notes_on_the_results": {"notes": ["Spin–orbit coupling doesn't change the gap in r²SCAN on this structure, and so is taken not to change HSE06's.", "The remaining notes are on the crystal's structure and ground state.", "The crystal's relaxation moved far from the starting structure."]}, "run_times": {"this_property": ["HSE06 single point with band energies (10 atoms, 98 k-points, bands at 5 k-points): 26 s on 16 vCPUs (AMD EPYC).", "r²SCAN+SOC single point with band energies (10 atoms, 98 k-points, with a search for the band edges over many further k-points): 13 s on 16 vCPUs (AMD EPYC).", "Together these used 10 vCPU-minutes.", "Of these, the runs added for a study of the band edges with spin–orbit coupling (methods run: r²SCAN+SOC) used 3.5 vCPU-minutes.", "A calculation may also rest on runs that weren't added for it."]}}